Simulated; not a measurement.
{"material": "amorphous Sr₀.₇Hf₀.₃O₁.₃ on monolayer MoS₂", "family": "amorphous insulators on monolayer channels", "design": {"channel": "MoS2", "host": "Sr", "guest": "Hf", "share": 0.3, "nitrogen": 0}, "what": "one cell of amorphous Sr₀.₇Hf₀.₃O₁.₃", "formula": "Hf13Sr30O56", "method": "Quenched from the melt with the learned potential PET-MAD, which also gave the vibrations, and relaxed with its cell in r²SCAN (our DFT code). The gap with vibrations is from one snapshot, so its difference from the gap at rest is noisy. A gap is at Γ. It passes over one filled level for every 20 anions, and up to as many empty ones that are spread over fewer than ten atoms. Our DFT code is version 0.2.0, and VASP is version 6.6.1, in our patched build r10. PET-MAD gives forces in two ways, as the gradient of its energy and by a quicker direct prediction, which needn't agree with it. This cell was quenched with the gradient, and the glasses in the method's own check against measurements with the direct forces. The optical permittivity is from r²SCAN in VASP.", "check_against_measurements": {"summary": "This method failed its check, against 20 barriers for holes by photoemission on MoS₂ and WS₂ of one or more layers. A change of insulator was 1.31 eV off (root mean square), where 0.5 was allowed and predicting no change gives 1.28. The values were 1.0 eV off, and the worst, one each of TiO₂ and ZnO, 2.5 eV. Three changes of channel on silica were 0.95 eV off, against 0.57. Six conduction edges by internal photoemission were from 0.4 eV too low to 1.4 eV too high. These figures are from before hydrogen was tethered to the anions in the melt. The channel's gap, which the barrier for electrons subtracts, is unchecked, as are the density, the permittivity and the bonds.", "properties": {}}, "caveats": ["By our own rule, a cell is partly crystallised if its cations' strongest Bragg peak is over half a perfect crystal's. Glassy ones have 0.15 to 0.4 of it, and some lie between.", "The hybrid's gaps of these glasses can miss those of real films by about 2 eV either way. Silica's is 9.9 eV against a measured 8.9 (Afanas'ev and Stesmans, 2000)."], "quench_ps": 13.8, "partly_crystallised": false, "density_g_cm3": 5.444, "optical_permittivity_zz": 3.23, "gap_ev": {"r2scan": 3.049, "hse06": 3.984, "dielectric_dependent_pbe0": 5.214, "dielectric_dependent_pbe0_with_vibrations": 5.113}, "cations": {"Hf": {"anions_around": 5.308, "median_bond_angstrom": 2.057}, "Sr": {"anions_around": 5.867, "median_bond_angstrom": 2.562}}, "largest_force_left_ev_angstrom": 0.023, "structure_from_learned_potential": {"lattice_angstrom": [[12.141, 0.0, 0.0], [0.0, 12.141, 0.0], [0.0, 0.0, 12.141]], "sites_fractional": [["Hf", 0.2707, 0.9075, 0.6098], ["Hf", 0.5966, 0.4992, 0.3898], ["Hf", 0.0545, 0.4277, 0.6432], ["Sr", 0.8119, 0.8983, 0.0844], ["Sr", 0.282, 0.6239, 0.1075], ["O", 0.0204, 0.7852, 0.3898], ["O", 0.4239, 0.9129, 0.9687], ["Hf", 0.519, 0.8245, 0.0782], ["O", 0.3083, 0.5312, 0.8691], ["O", 0.2464, 0.7457, 0.2661], ["O", 0.2248, 0.0714, 0.6205], ["O", 0.8191, 0.8252, 0.8951], ["O", 0.0198, 0.5057, 0.4984], ["Hf", 0.5432, 0.2422, 0.7598], ["O", 0.5776, 0.1909, 0.6042], ["O", 0.5012, 0.6334, 0.7866], ["O", 0.731, 0.1553, 0.394], ["O", 0.6205, 0.9692, 0.0467], ["Sr", 0.8044, 0.4331, 0.8557], ["O", 0.0812, 0.2763, 0.0409], ["Sr", 0.9554, 0.1729, 0.9254], ["O", 0.165, 0.4799, 0.0404], ["Hf", 0.4885, 0.0745, 0.0168], ["O", 0.328, 0.1158, 0.0404], ["Sr", 0.4992, 0.015, 0.5284], ["O", 0.5124, 0.6055, 0.3036], ["Sr", 0.6295, 0.0336, 0.2652], ["Sr", 0.1209, 0.3704, 0.3478], ["O", 0.7171, 0.364, 0.4957], ["O", 0.6236, 0.3552, 0.2881], ["Sr", 0.4179, 0.7636, 0.3766], ["O", 0.7162, 0.88, 0.6858], ["O", 0.5841, 0.5802, 0.5359], ["Sr", 0.2672, 0.3195, 0.964], ["O", 0.9987, 0.2285, 0.3222], ["Sr", 0.4246, 0.3087, 0.2409], ["Sr", 0.4424, 0.4902, 0.634], ["Sr", 0.3078, 0.033, 0.8458], ["O", 0.0962, 0.5694, 0.7189], ["O", 0.4936, 0.1414, 0.3716], ["Sr", 0.6455, 0.3477, 0.0822], ["O", 0.4742, 0.8835, 0.2206], ["O", 0.1539, 0.3679, 0.7805], ["Sr", 0.8312, 0.3414, 0.3193], ["Sr", 0.3457, 0.0451, 0.2689], ["Sr", 0.6763, 0.7404, 0.3013], ["Sr", 0.8095, 0.2136, 0.6241], ["O", 0.6967, 0.2623, 0.7991], ["Sr", 0.925, 0.0487, 0.322], ["O", 0.6662, 0.7575, 0.1053], ["O", 0.545, 0.1746, 0.1295], ["Hf", 0.1396, 0.5483, 0.8825], ["O", 0.2051, 0.8833, 0.7601], ["O", 0.754, 0.5568, 0.3595], ["O", 0.8458, 0.7224, 0.5662], ["O", 0.9844, 0.8193, 0.7283], ["O", 0.6357, 0.4957, 0.9561], ["Sr", 0.05, 0.7031, 0.5829], ["Sr", 0.1429, 0.1292, 0.4436], ["Sr", 0.714, 0.0067, 0.8358], ["O", 0.4833, 0.3837, 0.4536], ["O", 0.5275, 0.1125, 0.8644], ["O", 0.8499, 0.3438, 0.0455], ["O", 0.8704, 0.091, 0.7689], ["O", 0.9597, 0.037, 0.5112], ["Hf", 0.1661, 0.8434, 0.364], ["Sr", 0.7871, 0.5314, 0.5788], ["Sr", 0.1278, 0.1211, 0.1418], ["Sr", 0.9421, 0.6142, 0.3434], ["O", 0.3589, 0.2185, 0.7579], ["O", 0.59, 0.8575, 0.4514], ["O", 0.1326, 0.1364, 0.8204], ["Sr", 0.8018, 0.8999, 0.493], ["O", 0.2508, 0.2253, 0.2856], ["O", 0.1665, 0.6975, 0.9433], ["O", 0.7751, 0.6193, 0.7634], ["O", 0.907, 0.3827, 0.6821], ["O", 0.1402, 0.2993, 0.567], ["Sr", 0.024, 0.0087, 0.6895], ["Hf", 0.0019, 0.4147, 0.069], ["Hf", 0.2068, 0.2257, 0.7079], ["Sr", 0.3469, 0.7488, 0.8467], ["O", 0.4304, 0.413, 0.0464], ["O", 0.9809, 0.5059, 0.9301], ["O", 0.496, 0.3947, 0.7927], ["O", 0.1354, 0.9881, 0.2923], ["O", 0.2191, 0.7784, 0.5196], ["O", 0.992, 0.4666, 0.2254], ["Hf", 0.4741, 0.511, 0.9154], ["Hf", 0.8312, 0.7702, 0.7325], ["O", 0.9807, 0.0073, 0.0387], ["Hf", 0.6015, 0.2542, 0.4423], ["Sr", 0.6721, 0.6787, 0.9227], ["Sr", 0.5755, 0.7516, 0.6319], ["Sr", 0.0428, 0.849, 0.9129], ["O", 0.3103, 0.949, 0.4396], ["O", 0.4553, 0.6801, 0.0125], ["O", 0.4191, 0.8845, 0.6636], ["O", 0.7873, 0.9091, 0.282]]}, "structure_after_r2scan": {"lattice_angstrom": [[12.152, 0.261, 0.152], [0.261, 12.178, -0.336], [0.152, -0.336, 12.064]], "sites_fractional": [["Hf", 0.2714, 0.9074, 0.6097], ["Hf", 0.5955, 0.4973, 0.3851], ["Hf", 0.0538, 0.4289, 0.6484], ["Sr", 0.814, 0.8825, 0.0833], ["Sr", 0.2949, 0.6077, 0.1135], ["O", 0.0264, 0.7912, 0.3984], ["O", 0.4222, 0.9152, 0.973], ["Hf", 0.5172, 0.8251, 0.0788], ["O", 0.3054, 0.5396, 0.8751], ["O", 0.2547, 0.7408, 0.2663], ["O", 0.2191, 0.0702, 0.6205], ["O", 0.8231, 0.8231, 0.8899], ["O", 0.0268, 0.5032, 0.5036], ["Hf", 0.543, 0.2396, 0.7588], ["O", 0.5845, 0.1904, 0.5998], ["O", 0.4976, 0.635, 0.786], ["O", 0.7356, 0.1535, 0.3755], ["O", 0.6193, 0.9631, 0.0459], ["Sr", 0.8082, 0.4332, 0.8568], ["O", 0.0837, 0.2809, 0.0463], ["Sr", 0.9518, 0.1755, 0.9391], ["O", 0.1601, 0.4844, 0.0443], ["Hf", 0.4906, 0.075, 0.0132], ["O", 0.3316, 0.1255, 0.0409], ["Sr", 0.4968, 0.0194, 0.5253], ["O", 0.5118, 0.598, 0.2968], ["Sr", 0.6335, 0.0324, 0.2559], ["Sr", 0.1154, 0.3687, 0.3522], ["O", 0.7181, 0.3598, 0.4933], ["O", 0.6248, 0.3501, 0.2836], ["Sr", 0.4198, 0.7576, 0.3839], ["O", 0.7216, 0.8766, 0.6861], ["O", 0.5751, 0.5844, 0.5327], ["Sr", 0.2689, 0.3211, 0.9662], ["O", 0.0013, 0.2207, 0.3131], ["Sr", 0.4243, 0.2997, 0.2486], ["Sr", 0.4396, 0.4938, 0.633], ["Sr", 0.311, 0.0341, 0.845], ["O", 0.0901, 0.5736, 0.7264], ["O", 0.4966, 0.1397, 0.3693], ["Sr", 0.6397, 0.3533, 0.0754], ["O", 0.4795, 0.8787, 0.2294], ["O", 0.1522, 0.3742, 0.7857], ["Sr", 0.8318, 0.3385, 0.3025], ["Sr", 0.3441, 0.0386, 0.27], ["Sr", 0.6709, 0.7358, 0.2949], ["Sr", 0.8149, 0.2095, 0.62], ["O", 0.6907, 0.2623, 0.8068], ["Sr", 0.9212, 0.0442, 0.3168], ["O", 0.6643, 0.7531, 0.0991], ["O", 0.5499, 0.1773, 0.1235], ["Hf", 0.1342, 0.5522, 0.8891], ["O", 0.204, 0.8852, 0.7602], ["O", 0.751, 0.5513, 0.3571], ["O", 0.8561, 0.7112, 0.5565], ["O", 0.984, 0.827, 0.7164], ["O", 0.6339, 0.4996, 0.9489], ["Sr", 0.0661, 0.6979, 0.5819], ["Sr", 0.1345, 0.1286, 0.4454], ["Sr", 0.7228, 0.0094, 0.8396], ["O", 0.4838, 0.384, 0.4509], ["O", 0.5295, 0.1097, 0.8607], ["O", 0.8513, 0.3482, 0.0507], ["O", 0.8731, 0.0975, 0.7756], ["O", 0.9487, 0.0512, 0.5138], ["Hf", 0.1709, 0.8439, 0.364], ["Sr", 0.7869, 0.5256, 0.5739], ["Sr", 0.1238, 0.1296, 0.1511], ["Sr", 0.9355, 0.6219, 0.3581], ["O", 0.358, 0.2146, 0.7604], ["O", 0.5919, 0.8526, 0.457], ["O", 0.1327, 0.1429, 0.8245], ["Sr", 0.8102, 0.8929, 0.4915], ["O", 0.2505, 0.2211, 0.2926], ["O", 0.154, 0.7044, 0.9473], ["O", 0.7796, 0.6184, 0.7559], ["O", 0.9067, 0.3819, 0.6784], ["O", 0.1412, 0.2965, 0.5711], ["Sr", 0.0244, 0.013, 0.6872], ["Hf", 0.0013, 0.4217, 0.0734], ["Hf", 0.2059, 0.2261, 0.712], ["Sr", 0.3359, 0.7477, 0.8575], ["O", 0.4274, 0.4255, 0.0451], ["O", 0.9755, 0.5118, 0.9384], ["O", 0.4901, 0.3942, 0.7873], ["O", 0.1381, 0.9835, 0.2887], ["O", 0.2334, 0.7726, 0.5162], ["O", 0.9876, 0.4672, 0.2347], ["Hf", 0.4728, 0.5153, 0.9129], ["Hf", 0.8372, 0.766, 0.7256], ["O", 0.9663, 0.0121, 0.0483], ["Hf", 0.6069, 0.2538, 0.438], ["Sr", 0.6671, 0.6802, 0.9096], ["Sr", 0.5748, 0.7575, 0.6338], ["Sr", 0.0401, 0.8581, 0.9057], ["O", 0.3056, 0.9467, 0.4387], ["O", 0.4525, 0.6826, 0.0139], ["O", 0.4191, 0.8969, 0.6624], ["O", 0.7898, 0.895, 0.2839]]}, "run_times": ["r²SCAN and HSE06 on the channel in our DFT code, 2 runs (3 to 12 atoms): 8 to 30 s each on 16 vCPUs (AMD EPYC, Intel Xeon).", "melt and quench of the film with PET-MAD, 16 runs (120 atoms): 1,386 to 1,909 s each on 4 vCPUs (AMD EPYC).", "relaxation of the sheet on the film with PET-MAD and D3, 16 runs (156 atoms): 379 to 689 s each on 4 vCPUs (AMD EPYC).", "r²SCAN+rVV10 relaxation of the stack in our DFT code, 16 runs (156 atoms): 99 to 565 s each on 16 vCPUs (AMD EPYC, Intel Xeon).", "melt, quench and vibrations of the glass with PET-MAD, on its energy's gradient, 6 runs (99 atoms): 1,680 to 2,573 s each on 4 vCPUs (Intel Xeon).", "r²SCAN relaxation of the glass in our DFT code, 6 runs (99 atoms): 107 to 550 s each on 16 vCPUs (AMD EPYC).", "levels of the glass in our DFT code, once with HSE06 and twice with dielectric-dependent PBE0, 6 runs (99 atoms): 433 to 685 s each on 16 vCPUs (AMD EPYC, Intel Xeon)."]}